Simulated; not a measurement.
{"material": "amorphous SrTiO₃", "defect": "interstitial Cu", "method": "These results are calculated by density functional theory, in the hybrid HSE06 unless a key names another functional. The film is modelled by 6 periodic cells, with no surface, which were chosen from 8 for a low energy and a wide gap. First the learned potential PET-MAD-S 1.6 quenched them from the melt at about 60 K/ps, with springs to keep hot anions from pairing. r²SCAN then aged each by keeping whichever of over 100 local disturbances lowered it, and r²SCAN+rVV10 relaxed it to zero stress. Plain r²SCAN then relaxed its atoms once more. Each site is a random hollow of a cell. The film only relaxes about the defect, and isn't melted or annealed with it, so an impurity that was there during growth may be bonded otherwise. The search can move the defect by a bond or more, and to another place at each charge. Our plane-wave PAW DFT code relaxed each charge at fixed volume and spin, first in r²SCAN (500 eV) from distorted starts and from the neighbouring charges' structures, and then in HSE06 (450 eV) from the best of those, at Γ. Spin–orbit coupling and zero-point motion are left out. Charged cells have Kumagai and Oba's correction, and vertical levels that of Gake et al., both in our own code, with the film's dielectric constants from perturbation theory in r²SCAN, at Γ in one to three of its cells. A carrier that is trapped away from the defect gets a point charge of its own, even in a neutral cell. Where such a neutral has one pair and no spin, the defect's point charge is shifted by the dipole of the ions' moves. With a distant carrier the correction is rough, and can be off by more than the error stated below.", "known_error": "In our tests, mostly on vacancies, H and main-group guests in oxides and nitrides, a site's thermodynamic level in HSE06 moved by 0.05 eV in VASP at the same structures (root mean square), by 0.2 in a cell four times as large, and by 0.2 with 60% more starts, which moved a mean of six sites by 0.1. Most hardly moved, and a few by 1 eV or more. Those starts moved HSE06's vertical levels by 0.4 eV, and formation energies in both HSE06 and r²SCAN by 0.2, apart from two sites in Si₃N₄. Where we compared them, HSE06's gaps of such cells lay from about 1.5 eV under measured ones (SiO₂ and AlN) to about 1 over (Nb₂O₅), so whether a level near an edge is in a real film's gap isn't settled.", "check_against_measurements": "In HSE06, eleven vertical levels in amorphous oxides were 0.9 eV from measured absorption, photoemission and detrapping energies (root mean square), which misses our bar of 0.6, though an absorption also has the attraction that these leave out. The error in a change was 1.2 eV, against 2.1 for predicting none. HSE06's thermodynamic levels in two silicate glasses failed against redox potentials in melts: under 80% of pairs were in order, and changes were worse than predicting none. A melt compensates each charge and these cells don't, and the errors follow the defect's charge, by about 1 eV for each unit.", "definitions": "A level is the Fermi level at which two relaxed charges are equal in energy, whatever barrier lies between them. A vertical level keeps the atoms of its first charge, and has no attraction between electron and hole. Each method's edges are its own highest filled and lowest empty levels of the same cell with nothing added. They can be tail states, and they and the film's own traps can lie on the miscoordinated atoms that a fast quench leaves. U is the level at which a charge gains an electron less that at which it loses one. It is given only at sites where every carrier is on or beside the defect, and the spin on the Cu changes in both steps with no bond between anions made or broken, so its mean needn't be the difference of the mean levels. A carrier counts as spread if under about half of it lies in a sphere of 15 atoms' volume. So small a cell can't hold a shallow, hydrogen-like state. A state with no unpaired electron is spin-restricted. Some vertical levels' final states were also tried with two unpaired electrons, of parallel or opposed spins, and the lowest that is on or beside the defect counts. Each method has its own state of each charge, which is the lowest that it found before any correction, except that one with a spread carrier has to be 0.7 eV lower to count, and one with a carrier trapped elsewhere 0.5 eV. Charges that weren't tried can be lower, as the film itself can trap further carriers. A bond is any contact within 0.45 Å of the covalent radii's sum that no third atom bridges at over 80°. But two cations, or two anions, that have two N or O neighbours in common count as bonded only if they share a filled orbital near the gap. Formation energies have the Fermi level at the method's own valence edge, and exchange atoms with fcc Cu. They leave out what the glass itself gained, where undoing the defect shows a gain. If the Cu held all the change, its formal valence would be the charge.", "charges_tried": ["+3", "+2", "+1", "0", "−1"], "sites": 6, "levels": [{"charges": "+3/+2", "above_valence_edge_in_hse06_ev": {"mean": 0.55, "standard_deviation": 0.28, "sites": 6}, "below_conduction_edge_in_hse06_ev": {"mean": 4.25, "standard_deviation": 0.2, "sites": 6}, "above_valence_edge_by_site_in_hse06_ev": [0.71, 0.66, 0.15, 0.87, 0.67, 0.26], "above_valence_edge_in_r2scan_ev": {"mean": 0.23, "standard_deviation": 0.26, "sites": 6}, "notes_on_hse06": ["At 1 of the 6 sites the spin changes on the atoms beside the Cu, and hardly on the Cu itself."]}, {"charges": "+2/+1", "above_valence_edge_in_hse06_ev": {"mean": 2.03, "standard_deviation": 0.4, "sites": 6}, "below_conduction_edge_in_hse06_ev": {"mean": 2.77, "standard_deviation": 0.38, "sites": 6}, "above_valence_edge_by_site_in_hse06_ev": [2.37, 2.25, 1.71, 2.55, 1.69, 1.64], "above_valence_edge_in_r2scan_ev": {"mean": 1.24, "standard_deviation": 0.35, "sites": 6}}, {"charges": "+1/0", "above_valence_edge_in_hse06_ev": {"mean": 3.91, "standard_deviation": 0.24, "sites": 6}, "below_conduction_edge_in_hse06_ev": {"mean": 0.9, "standard_deviation": 0.19, "sites": 6}, "above_valence_edge_by_site_in_hse06_ev": [3.88, 4.0, 3.57, 4.27, 3.96, 3.75], "above_valence_edge_where_all_carriers_are_on_or_beside_the_defect_in_hse06_ev": {"mean": 4.08, "standard_deviation": 0.27, "sites": 2}, "above_valence_edge_in_r2scan_ev": {"mean": 3.32, "standard_deviation": 0.14, "sites": 6}, "notes_on_hse06": ["At 4 of the 6 sites a carrier lies mainly on the film's atoms beyond the defect's first neighbours at charge 0, in a trap that the film has anyway or that the defect made.", "At 1 of the 6 sites the spin changes on the atoms beside the Cu, and hardly on the Cu itself."]}, {"charges": "0/−1", "above_valence_edge_in_hse06_ev": {"mean": 4.05, "standard_deviation": 0.2, "sites": 6}, "below_conduction_edge_in_hse06_ev": {"mean": 0.76, "standard_deviation": 0.18, "sites": 6}, "above_valence_edge_by_site_in_hse06_ev": [4.04, 4.35, 3.98, 3.73, 4.12, 4.07], "above_valence_edge_where_all_carriers_are_on_or_beside_the_defect_in_hse06_ev": {"mean": 3.88, "standard_deviation": 0.22, "sites": 2}, "above_valence_edge_in_r2scan_ev": {"mean": 3.41, "standard_deviation": 0.37, "sites": 6}, "notes_on_hse06": ["At 4 of the 6 sites a carrier lies mainly on the film's atoms beyond the defect's first neighbours at charge 0 and −1, in a trap that the film has anyway or that the defect made.", "At 1 of the 6 sites the spin changes on the atoms beside the Cu, and hardly on the Cu itself."]}, {"charges": "+1/−1", "above_valence_edge_in_hse06_ev": {"mean": 3.98, "standard_deviation": 0.13, "sites": 6}, "below_conduction_edge_in_hse06_ev": {"mean": 0.83, "standard_deviation": 0.07, "sites": 6}, "above_valence_edge_by_site_in_hse06_ev": [3.96, 4.18, 3.78, 4.0, 4.04, 3.91], "above_valence_edge_where_all_carriers_are_on_or_beside_the_defect_in_hse06_ev": {"mean": 3.98, "standard_deviation": 0.03, "sites": 2}, "above_valence_edge_in_r2scan_ev": {"mean": 3.36, "standard_deviation": 0.2, "sites": 6}, "notes_on_hse06": ["At 4 of the 6 sites a carrier lies mainly on the film's atoms beyond the defect's first neighbours at charge −1, in a trap that the film has anyway or that the defect made."]}], "vertical_levels": [{"from_charge": "+3", "to_charge": "+2", "above_valence_edge_in_hse06_ev": {"mean": 2.01, "standard_deviation": 0.23, "sites": 6}, "below_conduction_edge_in_hse06_ev": {"mean": 2.79, "standard_deviation": 0.22, "sites": 6}, "above_valence_edge_by_site_in_hse06_ev": [2.33, 2.13, 1.91, 2.12, 1.86, 1.71]}, {"from_charge": "+2", "to_charge": "+3", "above_valence_edge_in_hse06_ev": {"mean": -0.49, "standard_deviation": 0.15, "sites": 3}, "below_conduction_edge_in_hse06_ev": {"mean": 5.35, "standard_deviation": 0.25, "sites": 3}, "above_valence_edge_by_site_in_hse06_ev": [-0.55, -0.6, null, -0.31, null, null], "notes_on_hse06": ["At 3 of the 6 sites it lies within the valence band.", "At 3 of the 6 sites there is no value, as a carrier lay away from the defect, the orbital nearest the gap wasn't the defect's, the changed state wasn't found on it, or a calculation failed. Any mean leaves such sites out."]}, {"from_charge": "+2", "to_charge": "+1", "above_valence_edge_in_hse06_ev": {"mean": 3.5, "standard_deviation": 0.55, "sites": 6}, "below_conduction_edge_in_hse06_ev": {"mean": 1.3, "standard_deviation": 0.5, "sites": 6}, "above_valence_edge_by_site_in_hse06_ev": [4.09, 3.63, 3.13, 4.12, 3.32, 2.73]}, {"from_charge": "+1", "to_charge": "+2", "above_valence_edge_in_hse06_ev": {"mean": 0.5, "standard_deviation": 0.34, "sites": 6}, "below_conduction_edge_in_hse06_ev": {"mean": 4.31, "standard_deviation": 0.37, "sites": 6}, "above_valence_edge_by_site_in_hse06_ev": [0.92, 0.64, 0.14, 0.73, 0.05, 0.49]}, {"from_charge": "0", "to_charge": "+1", "above_valence_edge_in_hse06_ev": {"mean": 2.52, "standard_deviation": 0.17, "sites": 2}, "below_conduction_edge_in_hse06_ev": {"mean": 2.28, "standard_deviation": 0.17, "sites": 2}, "above_valence_edge_by_site_in_hse06_ev": [2.4, null, null, 2.64, null, null], "notes_on_hse06": ["At 4 of the 6 sites there is no value, as a carrier lay away from the defect, the orbital nearest the gap wasn't the defect's, the changed state wasn't found on it, or a calculation failed. Any mean leaves such sites out."]}, {"from_charge": "0", "to_charge": "−1", "above_valence_edge_in_hse06_ev": {"mean": 4.81, "sites": 1}, "below_conduction_edge_in_hse06_ev": {"mean": -0.02, "sites": 1}, "above_valence_edge_by_site_in_hse06_ev": [null, null, null, 4.81, null, null], "notes_on_hse06": ["At 5 of the 6 sites there is no value, as a carrier lay away from the defect, the orbital nearest the gap wasn't the defect's, the changed state wasn't found on it, or a calculation failed. Any mean leaves such sites out.", "At 1 of the 6 sites it lies within the conduction band."]}, {"from_charge": "−1", "to_charge": "0", "above_valence_edge_in_hse06_ev": {"mean": 2.65, "standard_deviation": 0.26, "sites": 2}, "below_conduction_edge_in_hse06_ev": {"mean": 2.15, "standard_deviation": 0.26, "sites": 2}, "above_valence_edge_by_site_in_hse06_ev": [2.83, null, null, 2.46, null, null], "notes_on_hse06": ["At 4 of the 6 sites there is no value, as a carrier lay away from the defect, the orbital nearest the gap wasn't the defect's, the changed state wasn't found on it, or a calculation failed. Any mean leaves such sites out."]}], "u_by_charge_in_hse06_ev": {"+2": {"mean": 1.44, "standard_deviation": 0.26, "sites": 5}, "+1": {"mean": 1.72, "sites": 1}, "0": {"mean": -0.54, "sites": 1}}, "states_in_hse06": [{"charge": "+3", "sites_by_where_its_carriers_lie": {"on or beside the defect": 6}, "sites_where_it_is_the_lowest_of_the_charges_tried_somewhere_in_the_gap": 6, "sites_by_unpaired_electrons": {"0": 5, "2": 1}, "sites_by_element_with_most_spin": {"O": 1}, "spin_on_the_added_Cu_where_the_state_has_unpaired_electrons": {"mean": 0.72, "sites": 1}, "bonds_of_the_added_Cu": {"O": {"mean_number": 4.0, "mean_length_angstrom": 1.85}, "Sr": {"mean_number": 0.3, "mean_length_angstrom": 3.06}}, "formation_energy_in_r2scan_ev": {"mean": -2.18, "standard_deviation": 0.75, "sites": 6}}, {"charge": "+2", "sites_by_where_its_carriers_lie": {"on or beside the defect": 6}, "sites_where_it_is_the_lowest_of_the_charges_tried_somewhere_in_the_gap": 6, "sites_by_unpaired_electrons": {"1": 6}, "sites_by_element_with_most_spin": {"Cu": 6}, "spin_on_the_added_Cu_where_the_state_has_unpaired_electrons": {"mean": 0.68, "standard_deviation": 0.03, "sites": 6}, "bonds_of_the_added_Cu": {"O": {"mean_number": 4.0, "mean_length_angstrom": 1.96}, "Sr": {"mean_number": 0.2, "mean_length_angstrom": 3.07}}, "formation_energy_in_r2scan_ev": {"mean": -1.95, "standard_deviation": 0.51, "sites": 6}}, {"charge": "+1", "sites_by_where_its_carriers_lie": {"on or beside the defect": 6}, "sites_where_it_is_the_lowest_of_the_charges_tried_somewhere_in_the_gap": 6, "sites_by_unpaired_electrons": {"0": 6}, "bonds_of_the_added_Cu": {"O": {"mean_number": 3.2, "mean_length_angstrom": 2.02}, "Sr": {"mean_number": 0.8, "mean_length_angstrom": 3.18}}, "formation_energy_in_r2scan_ev": {"mean": -0.72, "standard_deviation": 0.33, "sites": 6}}, {"charge": "0", "sites_by_where_its_carriers_lie": {"some trapped elsewhere in the film": 4, "on or beside the defect": 2}, "sites_where_it_is_the_lowest_of_the_charges_tried_somewhere_in_the_gap": 5, "sites_by_unpaired_electrons": {"1": 6}, "sites_by_element_with_most_spin": {"Ti": 6}, "the_guests_spin_and_bonds_are_of": "the 2 of these sites with no carrier elsewhere", "spin_on_the_added_Cu_where_the_state_has_unpaired_electrons": {"mean": 0.13, "standard_deviation": 0.17, "sites": 2}, "bonds_of_the_added_Cu": {"O": {"mean_number": 2.0, "mean_length_angstrom": 1.86}, "Sr": {"mean_number": 1.5, "mean_length_angstrom": 2.87}, "Ti": {"mean_number": 0.5, "mean_length_angstrom": 2.72}}, "formation_energy_in_r2scan_ev": {"mean": 2.6, "standard_deviation": 0.28, "sites": 6}}, {"charge": "−1", "sites_by_where_its_carriers_lie": {"some trapped elsewhere in the film": 4, "on or beside the defect": 2}, "sites_where_it_is_the_lowest_of_the_charges_tried_somewhere_in_the_gap": 6, "sites_by_unpaired_electrons": {"2": 5, "0": 1}, "sites_by_element_with_most_spin": {"Ti": 5}, "the_guests_spin_and_bonds_are_of": "the 2 of these sites with no carrier elsewhere", "spin_on_the_added_Cu_where_the_state_has_unpaired_electrons": {"mean": 0.03, "sites": 1}, "bonds_of_the_added_Cu": {"O": {"mean_number": 2.0, "mean_length_angstrom": 1.99}, "Sr": {"mean_number": 1.5, "mean_length_angstrom": 2.81}, "Ti": {"mean_number": 1.0, "mean_length_angstrom": 2.6}}, "formation_energy_in_r2scan_ev": {"mean": 6.01, "standard_deviation": 0.38, "sites": 6}}], "film": {"cells": 6, "atoms_in_a_cell": {"O": 63, "Sr": 21, "Ti": 21}, "atoms_of_all_its_cells_by_number_of_bonds_in_r2scan": {"O": {"2": 2, "3": 56, "4": 251, "5": 65, "6": 4}, "Sr": {"4": 1, "5": 1, "6": 40, "7": 49, "8": 28, "9": 6, "11": 1}, "Ti": {"4": 16, "5": 76, "6": 34}}, "density_in_r2scan_rvv10_g_per_cm3": 4.22, "static_dielectric_constant_in_r2scan": 15.33, "electronic_dielectric_constant_in_r2scan": 3.77, "gap_in_hse06_ev": 4.81, "gap_in_r2scan_ev": 3.46, "cells_found_to_trap_one_hole_stably_with_nothing_added_in_hse06": "6 of 6", "level_of_that_hole_above_valence_edge_in_hse06_ev": {"mean": 0.97, "standard_deviation": 0.1, "sites": 6}, "cells_found_to_trap_one_electron_stably_with_nothing_added_in_hse06": "6 of 6", "level_of_that_electron_above_valence_edge_in_hse06_ev": {"mean": 4.03, "standard_deviation": 0.15, "sites": 6}}, "run_times": ["a batch of r²SCAN relaxations in our DFT code, 188 runs (105 to 106 atoms): 13 to 1,442 s each on 16 vCPUs (AMD EPYC, Intel Xeon).", "a batch of HSE06 relaxations in our DFT code, 53 runs (105 to 106 atoms): 45 to 1,452 s each on 16 vCPUs (AMD EPYC).", "a batch of HSE06 single points in our DFT code, 6 runs (106 atoms): 262 to 662 s each on 16 vCPUs (AMD EPYC).", "a further HSE06 single point in our DFT code, 4 runs (106 atoms): 479 to 1,180 s each on 8 vCPUs (Intel Xeon).", "a further HSE06 single point in our DFT code (106 atoms): 181 s on 16 vCPUs (Intel Xeon).", "a further r²SCAN relaxation in our DFT code (106 atoms): 112 s on 16 vCPUs (Intel Xeon)."]}